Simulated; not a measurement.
{"formula": "La4Bi2O", "space_group": "I4/mmm", "property": "surface energy and work function", "of": {"face": "(1 0 3)", "terminations": ["LaO, with Bi at 0.31 Å beneath it as cut", "Bi, with La at 1.46 Å beneath it as cut"]}, "method": {"name": "r²SCAN+rVV10 on a slab", "program": "dft"}, "notes": ["The slab's two sides differ, so its energy and stress are their means, and any pair of numbers is in the order of the terminations.", "The slab is bare and stoichiometric. A learned potential (PET-OMat) chose its cut and starting positions, from which r²SCAN+rVV10 relaxed it, with its middle held.", "The values leave out spin–orbit coupling."], "caution": "Some of these results are doubtful; see the notes after them.", "structure": {"cell": {"a": 4.799, "c": 18.054}, "sites": [["La", "4c", 0, 0.5, 0], ["La", "4e", 0, 0, 0.1762], ["Bi", "4e", 0, 0, 0.3607], ["O", "2a", 0, 0, 0]], "relaxed_in": "r²SCAN+rVV10", "starting_structure": "a calculated one from the Alexandria database", "slab": {"atoms": 28, "thickness_A": 15.0, "surface_cell": {"a": 4.8, "b": 11.79, "gamma": 101.7}}}, "values": {"mean_surface_energy_J_per_m2": null, "work_function_eV": null}, "ground_state": {"method": "r²SCAN+rVV10", "program": "dft", "energy_above_hull_meV_per_atom": 81, "magnetic_order": "none"}, "notes_on_the_results": {"notes": ["More than 3.5 Å below the face, neighbouring atoms move 1.1 Å against each other as the slab relaxes, so it may no longer be a piece of this crystal. So its figures are unreliable, and none is given as a value.", "The cut breaks 14.4 La–Bi (3.33 to 3.48 Å), 10.8 La–La (3.39 to 3.98 Å) and 3.6 La–O (2.40 to 3.18 Å) bonds per nm², for the two new faces together."], "on_the_method": {"known_error": "None applies, since it gives no value."}}, "run_times": {"this_property": ["The learned potential PET-OMat, first guess at the structure, which DFT may not use (7 atoms): 8 s on 4 vCPUs (AMD EPYC).", "The learned potential PET-OMat, screening and relaxations of candidate slabs, 3 runs (at most 112 atoms): from 42 s (1 face) to 4.1 min (14 faces) on 16 vCPUs, summing to 5.8 min.", "r²SCAN+rVV10 relaxation in a fixed cell (14 atoms, 64 k-points, cell with vacuum, 5 steps): 30 s on 4 vCPUs (AMD EPYC 9R45).", "r²SCAN+rVV10 relaxation in a fixed cell, 5 runs (cell with vacuum): from 2.5 min (28 atoms, 32 k-points, 8 steps) to 14 min (56 atoms, 16 k-points, 19 steps) on 16 vCPUs, summing to 28 min.", "r²SCAN+rVV10 single point, 5 runs: from 69 s (14 atoms, 144 k-points, cell with vacuum) to 2.7 min (7 atoms, 1,008 k-points) on 4 vCPUs (Intel Xeon), summing to 9.8 min.", "r²SCAN+rVV10 single point, 6 runs: from 32 s (7 atoms, 1,080 k-points) to 2.8 min (56 atoms, 36 k-points, cell with vacuum) on 16 vCPUs (AMD EPYC), summing to 11 min.", "Together these used 12 vCPU-hours.", "These runs were for 6 cuts of its faces together."]}}